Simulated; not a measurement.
{"formula": "Th5AsS4", "space_group": "Immm", "property": "electric field gradients and quadrupole couplings", "method": {"name": "r²SCAN", "program": "dft", "known_error": "In our tests on 74 crystals, 83 quadrupole couplings of various elements lay typically 10% from the measured ones, and within 25% four times in five, though small ones can be far off."}, "notes": ["The gradients are for atoms at rest. Vzz is the tensor's principal value of largest size. A coupling is the size of eQVzz/h, for the isotope's tabulated quadrupole moment Q (Stone, IAEA, INDC(NDS)-0833, 2021). A site's number counts its element's sites in the structure's order.", "Spin–orbit coupling is left out, which can move the gradients at and beside Th. In our tests it moved some heavy elements' by next to nothing, and Bi's in Bi₂Se₃ by over half.", "We haven't compared a gradient at Th1, Th2 and Th3 with measurement, so the known error doesn't cover it."], "caution": "Some of these results are doubtful; see the notes after them.", "values": {"sites": {"Th1": {"Vzz_1e21_V_per_m2": -18.9, "asymmetry": 0.08, "isotope": "229Th", "quadrupole_coupling_size_MHz": 1419, "highest_NQR_line_MHz": 425}, "Th2": {"Vzz_1e21_V_per_m2": 3.41, "asymmetry": 0.41, "isotope": "229Th", "quadrupole_coupling_size_MHz": 257, "highest_NQR_line_MHz": 74.6}, "Th3": {"Vzz_1e21_V_per_m2": 6.21, "asymmetry": 0.32, "isotope": "229Th", "quadrupole_coupling_size_MHz": 467, "highest_NQR_line_MHz": 137}, "As": {"Vzz_1e21_V_per_m2": -2.04, "asymmetry": 0.35, "Vzz_axis": "along b (towards a neighbouring Th)", "isotope": "75As", "quadrupole_coupling_size_MHz": 15.3, "highest_NQR_line_MHz": 7.82}, "S1": {"Vzz_1e21_V_per_m2": 0.03}, "S2": {"Vzz_1e21_V_per_m2": 0.6, "asymmetry": 0.5, "isotope": "33S", "quadrupole_coupling_size_MHz": 0.999, "highest_NQR_line_MHz": 0.52}}}, "structure": {"cell": {"a": 4.102, "b": 5.787, "c": 20.378}, "sites": [["Th", "2a", 0, 0, 0], ["Th", "4i", 0, 0, 0.1995], ["Th", "4i", 0, 0, 0.3961], ["As", "2d", 0.5, 0, 0.5], ["S", "4j", 0.5, 0, 0.0998], ["S", "4j", 0.5, 0, 0.2973]], "relaxed_in": "r²SCAN", "starting_structure": "a calculated one from the Alexandria database"}, "ground_state": {"method": "r²SCAN", "program": "dft", "energy_above_hull_meV_per_atom": 9, "magnetic_order": "none"}, "notes_on_the_results": {"notes": ["By Löwdin's projections, As's p orbital along the axis of Vzz holds 1.26 electrons, and the two across it 1.25 each on average. These counts move charge from anions to cations, so they compare only between sites with like neighbours, and to about 0.03 electron. In our tests an imbalance of under 0.2 electron followed the gradient poorly.", "At Th1, Th2, Th3, S1 and S2, a coarser mesh of k-points may change the gradient by up to a quarter, or by 0.04 × 10²¹ V/m² where it is small.", "At S1 the asymmetry comes out as 0.68, and 33S's coupling and highest NQR line as 0.051 and 0.027 MHz. Only Vzz is given as a value, and it shows only that the gradient is near zero, since in a metal so small a one may be mostly the k-mesh's noise."]}, "run_times": {"this_property": ["r²SCAN single point with electric field gradients, 2 runs (10 atoms): 28 s (1,620 k-points) and 34 s (972 k-points) on 16 vCPUs (Intel Xeon).", "r²SCAN single point (10 atoms, 392 k-points): 68 s on 4 vCPUs (Intel Xeon).", "Together these used 21 vCPU-minutes."]}}